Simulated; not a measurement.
{"formula": "Cs3Cu5O4", "space_group": "P2_1/c", "property": "spin–orbit splittings at the band edges", "method": {"name": "r²SCAN with spin–orbit coupling", "program": "dft", "known_error": "In our tests on 11 semiconductors with no atom heavier than tellurium, r²SCAN's split-off energies were typically 5% under the measured ones (in Carrier and Wei, arXiv:cond-mat/0403409), while its gaps are usually too narrow, and its spin splittings have had only one test against measurement (Sakano et al., arXiv:1205.3005)."}, "notes": ["The bands, and so the gap, were made self-consistent with spin–orbit coupling, with no atom moved.", "The crystal has an inversion, which with time reversal keeps every level twofold, so no band's spins are split.", "Coordinates of k are in the reciprocal axes of the conventional cell.", "The remaining notes are on the crystal's structure and ground state.", "r²SCAN puts Cu's and Ag's filled d levels too high, so such a compound's gap is typically 0.8 to 1.5 eV too narrow, and can close."], "structure": {"cell": {"a": 10.338, "b": 7.524, "c": 14.801, "beta": 106.24}, "sites": [["Cs", "4e", 0.1037, 0.1704, 0.0932], ["Cs", "4e", 0.2764, 0.7011, 0.0817], ["Cs", "4e", 0.3209, 0.0899, 0.8917], ["Cu", "4e", 0.0665, 0.074, 0.3711], ["Cu", "4e", 0.0643, 0.68, 0.74], ["Cu", "4e", 0.2941, 0.5662, 0.8562], ["Cu", "4e", 0.4295, 0.0445, 0.2329], ["Cu", "4e", 0.4716, 0.2057, 0.6276], ["O", "4e", 0.0044, 0.2072, 0.8852], ["O", "4e", 0.1339, 0.6518, 0.8676], ["O", "4e", 0.3995, 0.0742, 0.1074], ["O", "4e", 0.4597, 0.021, 0.3596]], "relaxed_in": "r²SCAN", "starting_structure": "a measured one from the Crystallography Open Database"}, "values": {"r²SCAN_gap_without_the_coupling_eV": 1.98, "r²SCAN_gap_with_the_coupling_eV": 1.97, "valence_top_at": "near k = (0.08, 0, 0.42)", "conduction_bottom_at": "Γ", "valence_spin_splitting_meV": 0, "valence_spin_splitting_coefficient_α_eV_Å": 0, "conduction_spin_splitting_meV": 0, "conduction_spin_splitting_coefficient_α_eV_Å": 0}, "ground_state": {"method": "r²SCAN", "program": "dft", "energy_above_hull_meV_per_atom": 0, "magnetic_order": "none"}, "notes_on_the_results": {"notes": ["Without the coupling, neither edge is a threefold level that lies clear of the other bands, so no split-off energy is given."]}, "run_times": {"this_property": ["r²SCAN+SOC single point with band energies (48 atoms, 12 k-points, with a search for the band edges over many further k-points): 68 s on 16 vCPUs (AMD EPYC)."]}}